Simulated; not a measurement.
{"formula": "Ta2Co2Zn", "space_group": "P4/mbm", "property": "magnetic moments under pressure", "method": {"name": "r²SCAN, from cells of slightly less and more volume with the shape and atoms relaxed, at 0 K", "program": "dft", "known_error": "In our tests of r²SCAN on three strongly magnetic metals, the net moment's fall with pressure was within 12% of the measured one in two of them, but three times too small in YFe₂, and in 29 crystals whose d ln m/d ln V was 1 or more, another meta-GGA found no magnetic order in half, and typically differed by a factor of two in the rest."}, "notes": ["The values leave out spin–orbit coupling.", "The remaining notes are on the crystal's structure and ground state.", "r²SCAN puts the magnetic metals Cr, Fe and Co too low in energy beside many of their compounds, so one that has been made can seem unstable, most of all where that element is among its competing phases.", "r²SCAN can give a metal moments that are too large, or that the real one lacks, and can choose the wrong order."], "structure": {"cell": {"a": 6.897, "c": 2.988}, "sites": [["Ta", "4g", 0.1695, 0.6695, 0], ["Co", "4h", 0.371, 0.871, 0.5], ["Zn", "2b", 0, 0, 0.5]], "relaxed_in": "r²SCAN", "starting_structure": "a calculated one from the Alexandria database"}, "values": {"log_moment_slope_with_log_volume": 5.08, "hydrostatic_bulk_modulus_GPa": 191}, "ground_state": {"method": "r²SCAN", "program": "dft", "energy_above_hull_meV_per_atom": 107, "magnetic_order": "antiferromagnetic"}, "notes_on_the_results": {"notes": ["With 2% less and more volume (steps of 0.02 in ln V), and the shape and atoms relaxed, in the same magnetic order, the pressure changes by +4.00 and −3.64 GPa, which is a bulk modulus of 191 GPa. Each 1% of volume changes a by 0.35% and c by 0.29%.", "The integral of the spin density's size, which is 0.39 μB per atom, changes by −10.17% when squeezed and by +10.17% when stretched, so d ln m/d ln V is 5.08."]}, "run_times": {"this_property": ["r²SCAN relaxation in a fixed cell, 5 runs (10 atoms, 600 k-points, spin-polarised): from 33 s (4 steps) to 55 s (3 steps) on 16 vCPUs (Intel Xeon), summing to 3.4 min."]}}